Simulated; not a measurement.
{"layers_of": "N(CH3)2", "formula": "C2H6N", "series": "Only the coverage changes.", "face": "W(110)", "about": "Part of a network of reactions for the thermal atomic layer deposition of W on itself. The slab was cut from the crystal at rev-vdW-DF2's lattice (a = 3.172 Å), and is 6.7 Å thick, with its lowest 50% of atoms held. In rev-vdW-DF2's tests of this slab with Cl, CO and an adatom, a finer k-mesh than the energies' moved an energy of adsorption by up to 0.04 eV (2.1%), a wider cell (where the site was the same) by 0.010 eV (0.5%), and more held layers by 0.02 eV (0.8%), where the percentages are of those energies' mean size.", "method": "Plane-wave PAW DFT in our DFT code. rev-vdW-DF2 made the structures and vibrations, from starts that learned potentials proposed, and r²SCAN+rVV10, optB88-vdW and RPBE are single points on those structures. optB88-vdW is close kin to rev-vdW-DF2, so their agreement shows little. RPBE has no dispersion, so it binds large fragments too weakly, to the slab and to each other. A star marks what is adsorbed. Energies are electronic, with no zero-point energy unless they say so. PET-MAD ran with D3 dispersion. The slab is W64, with its lowest 32 atoms held, in a cell of 1.14 nm² by 25 Å, with a dipole correction. Its k-mesh is 3×3 for structures and 3×3 for energies, which are extrapolated from a Gaussian smearing of 0.2 eV. Each energy had a search for lower electronic states. rev-vdW-DF2's also tested for a magnet, and the other methods have spin only where it found one. Each layer is the lowest that was found with every copy whole and touching the slab, and with no atom of the slab over about 1.8 Å from its site. It has to repeat with the cell, so an order that doesn't fit is missed. Copies may not come within bonding distance, of about 1.25 single bonds, except by metal, Si or B atoms, or as bare P. Nothing here tests a layer against breaking up, or against a compound of the film.", "known_errors": ["Against 9 binding energies of H, O and small molecules on Ru, Rh and Ir, derived from measurements, the mean absolute error was 0.33 eV (29% of the mean size) in rev-vdW-DF2, 0.49 (43%) in r²SCAN+rVV10, 0.33 (29%) in optB88-vdW and 0.29 (25%) in RPBE. In rev-vdW-DF2, all of them were too strong. RPBE's error is mostly that of NH₃ and two alkanes, which it binds too weakly or not at all. In rev-vdW-DF2, 7 differences between them of over 0.2 eV (0.61 on average) were 25% off, and 100% had the right sign. So rev-vdW-DF2 missed our pass mark (0.2 eV and 25%, with differences under 50% off and 85% right in sign). Trends between faces are barely tested. No measured case had a halogen, a precursor or a large ligand, or was on Mo or a compound.", "Against the 7 densest layers seen in vacuum on Ru and Rh, the mean absolute error was 0.10 of a layer (17% of the mean size) in rev-vdW-DF2, 0.14 (23%) in r²SCAN+rVV10, 0.10 (17%) in optB88-vdW and 0.08 (14%) in RPBE. Ours end where one more molecule binds by under 30 kT, partly at assumed temperatures, and Cl's and Br's were 56% and 31% too dense in rev-vdW-DF2, though slow sticking may limit the measured ones. Against 2 measured falls of binding with coverage on Ru, the mean absolute error was 0.18 eV (41% of the mean size) in rev-vdW-DF2, 0.15 (34%) in r²SCAN+rVV10, 0.18 (40%) in optB88-vdW and 0.07 (16%) in RPBE. So rev-vdW-DF2 met our pass mark (20% in the layers, and 0.2 eV and 50% in the falls). No measured case was of a large ligand, or on Mo or a compound.", "For 42 random fragments and faces, a search twice as long from another seed differed by 0.010 eV a copy on average over 216 counts (4% of their mean change with coverage), and 0.24 at worst, where no atom of the slab had moved by over 0.8 Å. Where one had, it was 0.037 eV a copy on average over 69 counts (11% of their mean change with coverage), and 0.23 at worst.", "In 54 random cases with no spin in the narrower cells, VASP's r²SCAN+rVV10 gave the changes in a copy's mean energy with coverage within 0.011 eV of this program's on average (2.4% of their mean size), and 0.05 eV at worst."], "search": "At each count the learned potential PET-MAD began 64 to 96 relaxations, of ordered and random arrangements and of changes to the lowest. Another learned potential also ranked the lowest, with short anneals. DFT relaxed up to 4 of each count, and a lower one may exist.", "reaction": "2 CH4(g) + NH3(g) → N(CH3)2* + 2.5 H2(g)", "how_to_read": "A further copy's energy is the mean for those added since the row before. Structures have z from the clean slab's highest atom, and leave out H. Distances between copies leave out H.", "clean_face_in_rev-vdW-DF2": {"sides_Å": [[10.99, 0.0], [-3.66, 10.36]], "repeats_of_its_smallest_cell": 16, "work_function_eV": 5.02, "highest_atoms_Å": "W 0.00 0.00 -2.17; W -0.92 2.59 -2.17; W -1.83 5.18 -2.17; W -2.75 7.77 -2.17; W 2.75 0.00 -2.17; W 1.83 2.59 -2.17; W 0.92 5.18 -2.17; W 0.00 7.77 -2.17; W 5.49 0.00 -2.17; W 4.58 2.59 -2.17; W 3.66 5.18 -2.17; W 2.75 7.77 -2.17; W 8.24 0.00 -2.17; W 7.32 2.59 -2.17; W 6.41 5.18 -2.17; W 5.49 7.77 -2.17; W 0.92 1.30 0.00; W 0.00 3.88 0.00; W -0.92 6.47 0.00; W -1.83 9.06 0.00; W 3.66 1.30 0.00; W 2.75 3.88 0.00; W 1.83 6.47 0.00; W 0.92 9.06 0.00; W 6.41 1.29 0.00; W 5.49 3.89 0.00; W 4.58 6.47 0.00; W 3.66 9.06 0.00; W 9.16 1.29 0.00; W 8.24 3.88 0.00; W 7.32 6.47 0.00; W 6.41 9.06 0.00"}, "layers": [{"copies": 1, "per_nm²": 0.9, "each_further_copy_eV": {"rev-vdW-DF2": 0.48, "r²SCAN+rVV10": 0.57, "optB88-vdW": 0.46, "RPBE": 1.77, "range": "1.31 eV, 160% of their mean size (0.11 eV without RPBE)", "signs": "agree"}, "in_rev-vdW-DF2": {"copies_by_their_bonds": {"N to 2 W": 1}, "bonds_to_the_slab_Å": {"N–W": "2.21"}, "mean_bader_charge_e": -0.52, "work_function_eV": 4.37, "largest_move_of_a_slab_atom_Å": 0.1, "structure_Å": "C 5.90 5.30 2.73; N 5.95 6.47 1.83; C 6.00 7.64 2.74"}}, {"copies": 2, "per_nm²": 1.8, "each_further_copy_eV": {"rev-vdW-DF2": 0.48, "r²SCAN+rVV10": 0.57, "optB88-vdW": 0.44, "RPBE": 1.78, "range": "1.34 eV, 164% of their mean size (0.13 eV without RPBE)", "signs": "agree"}, "mean_of_all_copies_eV": {"rev-vdW-DF2": 0.48, "r²SCAN+rVV10": 0.57, "optB88-vdW": 0.45, "RPBE": 1.77}, "in_rev-vdW-DF2": {"copies_by_their_bonds": {"N to 2 W": 2}, "bonds_to_the_slab_Å": {"N–W": "2.21"}, "to_the_nearest_other_copy_Å": "4.55", "mean_bader_charge_e": -0.55, "work_function_eV": 3.88, "largest_move_of_a_slab_atom_Å": 0.1, "structure_Å": "C 3.15 5.30 2.74; N 3.20 6.47 1.84; C 3.26 7.65 2.74; C 10.47 0.13 2.74; N 10.53 1.30 1.84; C 10.58 2.47 2.74"}}, {"copies": 3, "per_nm²": 2.6, "each_further_copy_eV": {"rev-vdW-DF2": 0.58, "r²SCAN+rVV10": 0.71, "optB88-vdW": 0.52, "RPBE": 2.0, "range": "1.48 eV, 155% of their mean size (0.19 eV without RPBE)", "signs": "agree"}, "mean_of_all_copies_eV": {"rev-vdW-DF2": 0.52, "r²SCAN+rVV10": 0.62, "optB88-vdW": 0.47, "RPBE": 1.85}, "in_rev-vdW-DF2": {"copies_by_their_bonds": {"N to 2 W": 3}, "bonds_to_the_slab_Å": {"N–W": "2.21 to 2.23"}, "to_the_nearest_other_copy_Å": "3.71 to 3.72", "mean_bader_charge_e": -0.57, "work_function_eV": 3.53, "largest_move_of_a_slab_atom_Å": 0.12, "structure_Å": "C 1.19 4.63 2.72; N 2.26 5.15 1.85; C 3.33 5.58 2.77; C -0.53 7.93 2.77; N -0.45 9.09 1.85; C -0.38 10.27 2.73; C 6.83 2.73 2.75; N 6.88 3.89 1.85; C 7.00 5.06 2.74"}}, {"copies": 4, "per_nm²": 3.5, "each_further_copy_eV": {"rev-vdW-DF2": 0.51, "r²SCAN+rVV10": 0.62, "optB88-vdW": 0.44, "RPBE": 1.95, "range": "1.51 eV, 172% of their mean size (0.18 eV without RPBE)", "signs": "agree"}, "mean_of_all_copies_eV": {"rev-vdW-DF2": 0.51, "r²SCAN+rVV10": 0.62, "optB88-vdW": 0.46, "RPBE": 1.87}, "in_rev-vdW-DF2": {"copies_by_their_bonds": {"N to 2 W": 4}, "bonds_to_the_slab_Å": {"N–W": "2.22 to 2.23"}, "to_the_nearest_other_copy_Å": "3.72", "mean_bader_charge_e": -0.58, "work_function_eV": 3.25, "largest_move_of_a_slab_atom_Å": 0.11, "structure_Å": "C -0.63 2.04 2.73; N 0.43 2.56 1.86; C 1.50 3.01 2.77; C 3.03 7.22 2.73; N 4.10 7.74 1.86; C 5.16 8.19 2.77; C 8.65 5.35 2.77; N 8.72 6.50 1.86; C 8.85 7.68 2.74; C 4.99 0.17 2.77; N 5.05 1.32 1.86; C 5.19 2.50 2.74"}}, {"copies": 5, "per_nm²": 4.4, "each_further_copy_eV": {"rev-vdW-DF2": 1.73, "r²SCAN+rVV10": 1.83, "optB88-vdW": 1.65, "RPBE": 3.6, "range": "1.95 eV, 89% of their mean size (0.18 eV without RPBE)", "signs": "agree"}, "mean_of_all_copies_eV": {"rev-vdW-DF2": 0.76, "r²SCAN+rVV10": 0.86, "optB88-vdW": 0.7, "RPBE": 2.22}, "in_rev-vdW-DF2": {"copies_by_their_bonds": {"N to 2 W": 3, "H to 1 W; N to 2 W": 2}, "bonds_to_the_slab_Å": {"H–W": "2.12", "N–W": "2.16 to 2.35"}, "to_the_nearest_other_copy_Å": "3.05 to 3.35", "mean_bader_charge_e": -0.58, "work_function_eV": 3.09, "largest_move_of_a_slab_atom_Å": 0.28, "structure_Å": "C 7.17 0.21 2.80; N 7.47 1.36 1.93; C 7.28 2.56 2.77; C 2.74 2.56 2.67; N 2.51 1.35 1.88; C 2.68 0.23 2.83; C 10.39 1.86 3.07; N 10.48 0.90 1.96; C 10.46 -0.42 2.60; C 6.41 5.93 2.59; N 5.22 5.45 1.88; C 4.18 5.42 2.93; C 0.37 5.34 2.76; N 0.50 6.49 1.85; C 0.62 7.66 2.73"}}, {"copies": 6, "per_nm²": 5.3, "each_further_copy_eV": {"rev-vdW-DF2": 1.41, "r²SCAN+rVV10": 1.63, "optB88-vdW": 1.21, "RPBE": 3.0, "range": "1.79 eV, 99% of their mean size (0.42 eV without RPBE)", "signs": "agree"}, "mean_of_all_copies_eV": {"rev-vdW-DF2": 0.87, "r²SCAN+rVV10": 0.99, "optB88-vdW": 0.79, "RPBE": 2.35}, "in_rev-vdW-DF2": {"copies_by_their_bonds": {"N to 2 W": 4, "N to 1 W": 2}, "bonds_to_the_slab_Å": {"N–W": "2.03 to 2.27"}, "to_the_nearest_other_copy_Å": "3.12 to 3.32", "mean_bader_charge_e": -0.53, "work_function_eV": 3.02, "largest_move_of_a_slab_atom_Å": 0.25, "structure_Å": "C 1.44 10.37 2.88; N 0.38 10.14 1.89; C -0.73 9.60 2.67; C 0.72 6.09 3.13; N 1.82 6.48 2.28; C 2.92 6.86 3.14; C 6.21 6.09 3.13; N 7.32 6.48 2.28; C 8.42 6.86 3.14; C 7.71 2.58 2.88; N 8.77 2.81 1.89; C 9.88 3.35 2.68; C 6.93 10.37 2.88; N 5.88 10.14 1.89; C 4.77 9.60 2.67; C 2.22 2.58 2.88; N 3.28 2.81 1.89; C 4.38 3.35 2.68"}}, {"copies": 7, "per_nm²": 6.1, "each_further_copy_eV": {"rev-vdW-DF2": 4.0, "r²SCAN+rVV10": 3.83, "optB88-vdW": 4.17, "RPBE": 6.67, "range": "2.84 eV, 61% of their mean size (0.34 eV without RPBE)", "signs": "agree"}, "mean_of_all_copies_eV": {"rev-vdW-DF2": 1.31, "r²SCAN+rVV10": 1.4, "optB88-vdW": 1.27, "RPBE": 2.97}, "in_rev-vdW-DF2": {"copies_by_their_bonds": {"H to 1 W; N to 2 W": 6, "N to 1 W": 1}, "bonds_to_the_slab_Å": {"H–W": "2.07 to 2.13", "N–W": "2.03 to 2.31"}, "to_the_nearest_other_copy_Å": "2.96 to 3.07", "mean_bader_charge_e": -0.56, "work_function_eV": 2.87, "largest_move_of_a_slab_atom_Å": 0.29, "structure_Å": "C 4.89 3.24 2.57; N 3.66 2.68 2.00; C 2.87 2.29 3.18; C 2.30 10.73 2.44; N 2.37 9.41 1.82; C 2.44 8.41 2.89; C 8.27 2.74 3.12; N 8.24 3.88 2.26; C 8.21 5.03 3.12; C 0.61 4.52 2.57; N 1.84 5.09 2.00; C 2.62 5.47 3.18; C -0.47 7.40 2.44; N -0.54 8.72 1.82; C -0.61 9.71 2.89; C 10.91 0.84 2.56; N 9.78 0.20 1.89; C 8.86 -0.27 2.94; C 5.57 6.93 2.55; N 6.70 7.57 1.89; C 7.62 8.04 2.94"}}, {"copies": 8, "per_nm²": 7.0, "each_further_copy_eV": {"rev-vdW-DF2": 6.42, "r²SCAN+rVV10": 6.58, "optB88-vdW": 6.49, "RPBE": 9.02, "range": "2.60 eV, 36% of their mean size (0.16 eV without RPBE)", "signs": "agree"}, "mean_of_all_copies_eV": {"rev-vdW-DF2": 1.95, "r²SCAN+rVV10": 2.04, "optB88-vdW": 1.92, "RPBE": 3.72}, "in_rev-vdW-DF2": {"copies_by_their_bonds": {"N to 2 W": 4, "H to 1 W; N to 2 W": 4}, "bonds_to_the_slab_Å": {"H–W": "2.00 to 2.04", "N–W": "2.20 to 2.39"}, "to_the_nearest_other_copy_Å": "2.69 to 2.86", "mean_bader_charge_e": -0.57, "work_function_eV": 2.72, "largest_move_of_a_slab_atom_Å": 0.37, "structure_Å": "C 1.36 2.80 3.19; N 0.36 2.66 2.11; C -0.86 2.52 2.90; C 3.35 4.89 2.29; N 4.71 5.14 1.85; C 5.56 5.38 3.02; C 0.48 -0.21 3.19; N 1.47 -0.07 2.11; C 2.69 0.07 2.90; C 4.55 10.55 2.80; N 3.32 10.36 2.04; C 2.31 10.20 3.09; C 6.85 2.75 3.09; N 5.83 2.59 2.04; C 4.61 2.40 2.80; C 5.81 8.06 2.29; N 4.45 7.81 1.85; C 3.60 7.57 3.02; C 0.57 5.74 2.92; N 0.54 6.67 1.80; C 0.42 8.00 2.34; C -2.25 4.95 2.34; N -2.37 6.28 1.80; C -2.40 7.21 2.92"}}], "denser_layers": "The search stopped once further copies bound over 3.5 eV more weakly than a lone one on PET-MAD. Beyond 6 in the cell further copies bind over 3.5 eV more weakly than a lone one in rev-vdW-DF2, so those rows are forced packings. A real layer may saturate well before that.", "unevenness": "In rev-vdW-DF2 these counts lie above patches of a thinner and a denser layer: 5 (0.16 eV a cell). Either the copies gather into islands, or the cell or the search missed a lower arrangement.", "whether_the_methods_agree_on_further_copies": {"margin_eV": 0.05, "on_each_member's_sign": {"agree": 8, "disagree": 0}, "on_each_pair's_order": {"agree": 24, "disagree": 0, "too_close_to_tell": 4}}, "run_times": ["a search for a fragment's layers with the learned potential PET-MAD (136 atoms): 2,384 s on 16 vCPUs (Intel Xeon).", "anneals by molecular dynamics, and relaxations with a learned potential, and not DFT, 8 runs (73 to 136 atoms): 75 to 154 s each on one shared H100.", "relaxations with a learned potential, and not DFT, 8 runs (73 to 136 atoms): 1 to 4 s each on one shared H100.", "rev-vdW-DF2 relaxation of a slab in our DFT code, 27 runs (64 to 136 atoms): 78 to 534 s each on 16 vCPUs (AMD EPYC, Intel Xeon).", "rev-vdW-DF2 single point on a slab in our DFT code, with a search for lower electronic states, 10 runs (64 to 136 atoms): 122 to 570 s each on 16 vCPUs (AMD EPYC, Intel Xeon).", "r²SCAN+rVV10 single point on a slab in our DFT code, with a search for lower electronic states, 9 runs (64 to 136 atoms): 139 to 589 s each on 16 vCPUs (AMD EPYC, Intel Xeon).", "optB88-vdW single point on a slab in our DFT code, with a search for lower electronic states, 9 runs (64 to 136 atoms): 45 to 326 s each on 16 vCPUs (AMD EPYC, Intel Xeon).", "RPBE single point on a slab in our DFT code, with a search for lower electronic states, 9 runs (64 to 136 atoms): 29 to 142 s each on 16 vCPUs (AMD EPYC, Intel Xeon)."]}